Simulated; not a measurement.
{"formula": "Ti4InC2S", "space_group": "P-6m2", "property": "Bader charges", "method": {"name": "r²SCAN, with Bader's analysis of the density", "program": "our DFT code", "known_error": "In our tests on over 100 crystals, our DFT code's and VASP's mean charges of an element differed by 0.01 e in the median, and by about 0.3 e at most, in perchlorates, where our DFT code's match a calculation with all the electrons."}, "notes": ["Sites are numbered by element in the order of the structure's list, and are given only where an element's atoms differ by 0.05 e or more.", "A Bader charge is not an oxidation state: in a salt it's usually smaller, and in an alloy it also counts how the atoms share the space.", "Our own script averages the atoms' charges, and gives any maximum of the density on a bond between two like atoms of a non-metal or metalloid to those atoms.", "Electrons between the atoms, as in an electride, count as an atom's unless the density has a maximum there."], "structure": {"cell": {"a": 3.166, "c": 12.671}, "sites": [["Ti", "2g", 0, 0, 0.3659], ["Ti", "2h", "1/3", "2/3", 0.1902], ["In", "1a", 0, 0, 0], ["C", "2i", "2/3", "1/3", 0.2754], ["S", "1d", "1/3", "2/3", 0.5]], "relaxed_in": "r²SCAN", "starting_structure": "a calculated one from the Open Quantum Materials Database"}, "values": {"mean_charges_e": {"Ti": 1.57, "In": -0.82, "C": -2.08, "S": -1.29}, "charges_of_unlike_sites_e": {"Ti1": 1.65, "Ti2": 1.49}, "mean_basin_volumes_Å3": {"Ti": 9.4, "In": 26.2, "C": 13.7, "S": 18.7}}, "ground_state": {"method": "r²SCAN", "program": "our DFT code", "energy_above_hull_meV_per_atom": 0, "magnetic_order": "none"}, "run_times": {"this_property": ["Our DFT code, r²SCAN single point with Bader charges (8 atoms, 1,024 k-points): 23 s on 4 vCPUs (AMD EPYC)."]}}